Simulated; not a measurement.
{"formula": "BaLaSi2", "space_group": "Amm2", "property": "magnetic ground state among collinear orders", "method": {"name": "r²SCAN", "program": "dft", "known_error": "On metals with no moment on V to Ni or in an f shell in our tests, it told rightly whether a magnet has a net moment or is an antiferromagnet in 4 of 7, gave moments to 7 of 18 that have no magnetic order, and made weak magnets' moments several times too large. Its competing phases and elements may have used any of our builds. Put on one zero, their energies agreed within 0.13 meV per atom in nine of ten, but about one magnetic run in fifty ended in another state."}, "notes": ["The moments are spins alone, and a site's is that within a sphere whose radius is about 0.4 of its atom's shortest bond."], "caution": "Some of these results are doubtful; see the notes after them.", "structure": {"cell": {"a": 4.034, "b": 4.709, "c": 12.103}, "sites": [["Ba", "2a", 0, 0, 0], ["La", "2b", 0.5, 0, 0.2809], ["Si", "2a", 0, 0, 0.7157], ["Si", "2b", 0.5, 0, 0.5971]], "relaxed_in": "r²SCAN", "starting_structure": "a calculated one from the Alexandria database"}, "values": {"magnetic_order": "antiferromagnetic", "kind_of_order_is_decided_in_this_method": true, "net_moment_μB_per_formula_unit": 0.0, "site_moments_μB": {"La": [0.08, -0.08]}, "list_of_orders": [{"order": "the ground state's order", "energy_meV_per_magnetic_atom": -20}, {"order": "parallel spins", "energy_meV_per_magnetic_atom": -11.8}, {"order": "no moments", "energy_meV_per_magnetic_atom": 0}]}, "ground_state": {"method": "r²SCAN", "program": "dft", "energy_above_hull_meV_per_atom": 97}, "notes_on_the_results": {"notes": ["By their coarse meshes of k-points, the list's energies can be several meV off.", "The crystal lies 97 meV per atom above another structure of this formula, one from the Materials Project in space group Cmcm.", "Spins are parallel out to 4.03 Å, and opposed in all of the La–La pairs at 4.71 Å and in all at 6.20 Å. The spins form alternating (011) layers, 4.4 Å apart. Only some starts reach its moments, and DFT often gives such a metal moments that the real one lacks, so this one's may not be real.", "This is the lowest state found from six collinear starts. The list's distances and energies, per La, are from rougher runs with fewer k-points, on the structure relaxed from parallel spins. With the two compared states relaxed and with the full k-points, this state lies 8.8 meV per La below parallel spins. Most of the moment lies outside the spheres of the atoms that count as magnetic, so these energies aren't couplings between those atoms' spins. The list leaves out further states, from −8.5 up."]}}